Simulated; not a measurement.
{"formula": "Nd3Ti4O12", "space_group": "Pnma", "property": "band gap", "method": {"name": "HSE06, without phonons or spin–orbit coupling", "program": "our DFT code", "known_error": "In our tests on seven magnetic oxides of Ti or V, HSE06's gap was 0.9 to 2.2 eV wider than the measured one."}, "notes": ["HSE06's band edges were sought on its k-mesh, at points where the ground state's bands lie at or near their edges, and where its own levels pointed to a narrower gap. So a place that symmetry doesn't fix is usually taken from those bands, and is only rough.", "Real 4f levels can lie within the gap, and absorb light below it.", "HSE06 can hold up moments and open a false gap in a compound that is really a metal, as many with one d electron or a mixed valence are.", "Coordinates of k are in the reciprocal axes of the conventional cell.", "The remaining notes are on the crystal's structure and ground state.", "Nd is calculated as trivalent, with its 4f electrons held in the core, so their moment and levels are left out. Its PAW file is pslibrary's, regenerated with an added f projector that was set by agreement with VASP.", "r²SCAN+U can choose the wrong magnetic order, or give one to a crystal that really has none.", "A U can give moments to a compound with one d electron that really has none, as it does the metal SrVO₃, and VO₂, whose ions really pair."], "caution": "The crystal's structure or ground state is in some doubt; see the notes after the results.", "values": {"band_gap_eV": 1.38, "gap_type": "indirect", "valence_top_at": "near k = (0, 0.5, 0.43)", "conduction_bottom_at": "Γ", "least_direct_gap_eV": 1.47, "least_direct_gap_at": "Γ", "sizes_of_the_largest_moments_within_atomic_spheres_μB": {"Ti": 0.32}}, "structure": {"cell": {"a": 22.159, "b": 7.611, "c": 5.446}, "sites": [["Nd", "4c", 0.0277, 0.25, 0.0448], ["Nd", "4c", 0.177, 0.25, 0.5784], ["Nd", "4c", 0.2984, 0.25, 0.0646], ["Ti", "8d", 0.0606, 0.5113, 0.5487], ["Ti", "8d", 0.1772, 0.5011, 0.0644], ["O", "4c", 0.0699, 0.25, 0.4715], ["O", "4c", 0.1931, 0.25, 0.1519], ["O", "4c", 0.3135, 0.25, 0.5047], ["O", "4c", 0.4377, 0.25, 0.1627], ["O", "8d", 0.0127, 0.5381, 0.2511], ["O", "8d", 0.1142, 0.0602, 0.8663], ["O", "8d", 0.1419, 0.5309, 0.381], ["O", "8d", 0.2376, 0.0382, 0.8016]], "relaxed_in": "r²SCAN+U (U = 1.4 eV on Ti)", "starting_structure": "a calculated one from the Materials Project"}, "ground_state": {"method": "r²SCAN+U", "program": "our DFT code", "energy_above_hull_meV_per_atom": 0, "band_gap_eV": 0.78, "magnetic_order_without_4f_moments": "antiferromagnetic", "kind_of_order_is_decided_in_this_method": false}, "notes_on_the_results": {"notes": ["The remaining notes are on the crystal's structure and ground state.", "Learned potentials relaxed some other structures of this formula and put them higher, and DFT didn't calculate them, so one may still be lower.", "The magnetic order is undecided, since the lowest states are too close to rank with confidence.", "The gap depends on the order: in r²SCAN+U and on the same k-points, another state, with a net moment of 0.5 μB per formula unit, has a gap that is 0.09 eV narrower."]}, "run_times": {"this_property": ["Our DFT code, HSE06 single point with band energies (76 atoms, 9 k-points, bands at 1 k-point, spin-polarised): 21 min on 32 vCPUs (Intel Xeon)."]}}